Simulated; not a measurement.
{"formula": "GeS2", "space_group": "Fdd2", "property": "point defect", "of": {"defect": "Sb on Ge's site", "site": ["Ge", "16b", 0.1243, 0.1124, 0.2664]}, "method": {"name": "HSE06 supercell at one k-point, with the atoms held where r²SCAN+rVV10 left them after a search in PBEsol, and corrected for its size", "program": "VASP 6.6.1, with our DFT code for the band gap and the permittivities, and pydefect 0.10.1 for the correction"}, "notes": ["Charges from +1 to −1 were calculated, in a supercell of 54 atoms whose images lie 11.8 Å apart. There, at one mean-value k-point, away from Γ, VASP relaxed twelve defect structures with PBEsol, and then, with r²SCAN+rVV10, the best at each charge that the defect held. A relaxation stops, often at its first step in the second functional, once it is predicted to gain under 4 meV more in the first or 8 meV in the second, and that gain is counted. One that runs out of steps may have up to 50 meV left. The size correction (after Kumagai and Oba) uses a static permittivity of 5.3 to 8.5 by axis. Of two sites it is on the one that is lowest at a charge of +1, by 0.03 eV in PBEsol. Its other charges were started only there, and on another site its levels may differ.", "Only the nearest neighbours are listed, so longer bonds may be left out.", "The remaining notes are on the crystal's structure and ground state.", "The gap in r²SCAN+rVV10 is typically 20 to 30% too narrow, by our tests."], "caution": "Some of these results are doubtful; see the notes after them.", "structure": {"cell": {"a": 11.762, "b": 22.524, "c": 6.885}, "sites": [["Ge", "8a", 0, 0, 0], ["Ge", "16b", 0.1243, 0.1124, 0.2664], ["S", "16b", 0.0497, 0.4258, 0.3032], ["S", "16b", 0.0595, 0.3716, 0.8175], ["S", "16b", 0.0908, 0.2712, 0.4115]], "relaxed_in": "r²SCAN+rVV10", "starting_structure": "a calculated one from the Materials Project"}, "values": {"host_band_gap_eV": 3.53, "stable_charges": [1, 0, -1], "transition_levels": [{"charges": "+1/0", "above_valence_band_eV": 1.82, "below_conduction_band_eV": 1.7}, {"charges": "0/-1", "above_valence_band_eV": 2.15, "below_conduction_band_eV": 1.37}]}, "ground_state": {"method": "r²SCAN+rVV10", "program": "our DFT code", "energy_above_hull_meV_per_atom": 6, "magnetic_order": "none"}, "notes_on_the_results": {"notes": ["VASP then ran HSE06 on three of the defect's structures and on the perfect cell, with the atoms held. Those are the states that were stable in r²SCAN or might become so, and the hybrid hasn't tested any other charge. The valence-band top is the perfect cell's highest level, moved by r²SCAN's step from its k-point to the true top, and the gap of 3.5 eV is HSE06's by our DFT code.", "As the Fermi level rises through the gap, the defect's charge goes from +1 to 0, then −1. (+1/0) lies 1.82 eV above the valence-band top and 1.70 eV below the conduction-band bottom. (0/−1) lies 2.15 eV above the valence-band top and 1.37 eV below the conduction-band bottom.", "Counting from the valence-band top, the study from r²SCAN+rVV10's energies, in the same gap, has (+1/0) at 1.70 eV; (0/−1) at 2.08 eV.", "At a charge of +1, it has 4 S at 2.39 to 2.43 Å, where Ge had 4 S at 2.22 Å, and one S atom has moved 1.0 Å off its site. At a charge of 0, with one unpaired electron and 80% of the atoms' spin on two S and one Sb, it has 4 S at 2.45 to 2.58 Å, where Ge had 4 S at 2.22 Å, and lies 0.4 Å off the site, and one S atom has moved 1.0 Å off its site. At a charge of −1, it has 4 S at 2.52 to 2.82 Å, where Ge had 4 S at 2.22 Å, and lies 0.8 Å off the site, and 2 S atoms have moved 0.9 to 1.1 Å off their sites.", "At a charge of −1 at least one starting structure didn't settle, or rearranged the whole cell, and is left out.", "HSE06 often makes so wide a gap too narrow, by a few tenths of an eV or, in the widest, by over 2 eV, so levels may lie further from one edge or both than is given, and one just inside the true gap may be missed.", "The remaining notes are on the crystal's structure and ground state.", "The crystal's relaxation began in space group Pc with 36 atoms in the primitive cell, and ended within 0.03 Å of the higher symmetry of space group Fdd2.", "The crystal lies 6 meV per atom above another structure of this formula, a measured one (COD 1528803) in space group I-42d."], "on_the_method": {"known_error": "Twenty donors' levels were 0.13 eV from measured ones on average, but the eight deeper than 0.1 eV were 0.3 off and the worst 1.2."}}, "run_times": {"this_property": ["Our DFT code, r²SCAN single point, 2 runs (18 atoms): 14 s (20 k-points) and 30 s (96 k-points) on 4 vCPUs (AMD EPYC).", "Our DFT code, r²SCAN single point with band energies, 2 runs (18 atoms, 20 k-points): 13 s (bands at 37 k-points) and 17 s (bands at 55 k-points) on 16 vCPUs (AMD EPYC).", "Our DFT code, r²SCAN single point with band energies (18 atoms, 20 k-points, bands at 20 k-points): 24 s on 4 vCPUs (AMD EPYC).", "Our DFT code, HSE06 single point with band energies (18 atoms, 20 k-points, bands at 6 k-points): 32 min on 16 vCPUs (AMD EPYC).", "Our DFT code, r²SCAN single point with band energies (18 atoms, 63 k-points, bands at 4 k-points): 20 s on 4 vCPUs (AMD EPYC).", "Our DFT code, r²SCAN DFPT Γ-point phonons, permittivity and Born charges with their ground state (18 atoms, 32 k-points, further k-points of its own for the field's response): 71 s on 16 vCPUs (AMD EPYC).", "pydefect, finite-size charge corrections, 13 runs: 2 to 3 s each on 4 vCPUs, summing to 27 s.", "Its runs, timed or not, include those on the perfect crystal, and the semilocal search for the defect's structures."]}}